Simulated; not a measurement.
{"material": "amorphous SiO₂/largely crystalline HfO₂ with an oxide layer of 75% Y and 25% B", "family": "dipole layers between amorphous silica and largely crystalline hafnia", "design": {"dopant": "Y", "codopant": "B", "share": 25}, "added_cations_1e14_per_cm2": {"B": 1.81, "Y": 5.44}, "method": "Learned potentials made this structure. NEP89 quenched the two films, and PET-MAD relaxed them, and then, with every mass set to 25 u, melted the middle of the stack at 5000 K, held it at 3200 K for 4.5 ps, cooled it to 1400 K in 9 ps and then to 100 K, and relaxed it. r²SCAN at 500 eV (PAW, Γ point, dipole correction) then relaxed it for up to 12 steps, towards 0.12 eV/Å. Atoms tagged 0 stayed where the potentials put them, and those tagged 2 moved as one body. The undoped stacks' and crystalline oxides' values were calculated beforehand in the DFT code, with the same PAW files. A threshold shift is the vacuum step of a blank, which is the same stack with a layer of HfO₂, less this stack's.", "check_against_measurements": "This method missed its check: for six elements, differences between mean shifts were 0.32 V off, where 0.25 was allowed and predicting no change gives 0.44. That supports a large change's direction, and not its size. The other quantities are unchecked. No measured shift was compared for B. Measured with Y alone, in other stacks: −0.14 V for 0.1 nm of its oxide, and −0.22 V for 0.7 nm (Zheng et al., IEEE Transactions on Electron Devices, 2022).", "limits": "There is no silicon channel, gate metal or fixed charge, and the layer was put at the interface by hand. The potentials have no explicit long-range electrostatics. PET-MAD's energies favour large dipoles more than r²SCAN's do, so it probably exaggerates differences between layers. The slab's free faces can set its gap. The melt's height is fixed by an assumed volume for each oxide, which the added thickness mostly repeats.", "note": "This is one small glass. Its step scatters from glass to glass by 0.6 to 1.2 V, depending on the layer, so only the mean of many is a prediction. A state's shares are as the DFT code divides it among the atoms, and another division would give other shares.", "zero_of_the_shifts": "The blank only adds HfO₂ to HfO₂, which should shift nothing, yet its vacuum step lies 0.26 ± 0.05 V from that of the stack with no layer, for an unknown cause. So the zero of these shifts is unsure by about that much, and those from the blank were mostly more negative than the measured ones.", "threshold_shift_of_all_cells_V": {"mean": -0.289, "standard_error": 0.069, "cells": 127, "mean_from_the_stack_with_no_layer": -0.021}, "r2SCAN": {"vacuum_step_hafnia_less_silica_eV": -2.243, "slab_gap_eV": 3.584, "highest_filled_state_shares": {"O": 0.95, "Si": 0.02, "Hf": 0.01, "B": 0.01, "Y": 0.01}, "lowest_empty_state_shares": {"O": 0.43, "Si": 0.0, "Hf": 0.57, "B": 0.0, "Y": 0.0}, "threshold_shift_V": 0.599, "largest_force_left_eV_per_angstrom": 0.074, "dopants": {"B": {"effective_coordination_number": 2.9, "oxygen_bond_angstrom": 1.381, "share_of_its_oxygens_on_Si": 0.17, "share_of_its_oxygens_on_Hf": 0.33}, "Y": {"effective_coordination_number": 4.7, "oxygen_bond_angstrom": 2.25, "share_of_its_oxygens_on_Si": 0.42, "share_of_its_oxygens_on_Hf": 0.54}}, "Si_O_Si_bridges": 41, "oxygens_on_one_Si": 14, "O_O_bonds": 0}, "structure_from_the_learned_potentials": {"cell_angstrom": [10.5, 10.5, 29.0], "elements": "O O O O O O Si Si Si O O O Si O Si Si Si Si O O O O O Si O O O Si O O Si O O O Si O O O Si O O Si O O O O O Si Si O Si O O O O O Si O O Si O Si O Si Si Si O O Si O O O O Hf Hf O Hf Hf O O Hf O O O Hf O O O O O O O Hf O Hf O O O O O Hf Hf O O O Hf Hf Hf O Hf O Hf O O O Hf O Hf O O O O O Hf O O O O O Hf O O Hf O Hf O O O Hf O O Hf Hf O O O B Y O O O O Y O O Y O O B Y O O Y Y", "tags": "11001100000011010001100001110101101101101100000100001011100001010101011112222112122221212122212121222122211211112112121221211112221211111111221211111111111111111111", "positions_angstrom": [[0.205, 5.178, 12.936], [3.646, 10.42, 12.573], [2.245, 6.961, 5.947], [9.739, 0.756, 5.16], [9.935, 1.303, 9.929], [7.805, 10.152, 9.406], [4.377, 3.445, 6.728], [8.325, 4.834, 6.509], [2.793, 5.748, 6.875], [3.972, 4.904, 6.096], [1.731, 2.239, 8.798], [9.006, 8.667, 5.488], [5.174, 0.419, 12.216], [4.201, 2.922, 18.848], [6.05, 4.673, 8.736], [9.235, 10.332, 10.222], [5.438, 9.182, 6.565], [8.047, 7.608, 6.285], [8.058, 1.578, 6.931], [1.813, 0.558, 10.855], [4.316, 8.144, 10.282], [2.16, 9.079, 7.698], [0.265, 2.458, 6.737], [9.608, 6.411, 8.52], [4.755, 3.789, 8.289], [7.06, 4.283, 9.963], [9.841, 6.738, 15.424], [0.964, 10.413, 14.807], [3.973, 8.956, 5.889], [7.832, 5.97, 12.193], [6.451, 1.424, 6.809], [8.955, 10.089, 11.796], [3.325, 6.075, 10.852], [10.213, 9.863, 7.367], [10.308, 3.716, 12.398], [0.885, 2.935, 11.43], [1.187, 9.284, 5.29], [5.6, 6.126, 9.237], [2.166, 10.012, 12.047], [9.506, 5.06, 7.621], [9.247, 5.952, 10.037], [5.712, 3.375, 19.212], [5.422, 9.258, 8.208], [1.712, 4.614, 7.347], [3.032, 2.526, 6.615], [6.487, 8.022, 6.158], [5.645, 2.652, 6.097], [4.143, 6.701, 9.548], [9.346, 2.083, 6.071], [3.34, 6.514, 8.188], [2.411, 8.58, 6.162], [6.914, 4.845, 7.356], [6.117, 10.057, 13.256], [8.411, 7.38, 7.894], [2.166, 8.425, 11.661], [10.474, 9.32, 9.758], [0.965, 1.8, 10.223], [0.404, 7.352, 8.291], [8.251, 6.157, 5.572], [1.647, 2.975, 7.369], [6.047, 0.08, 6.005], [3.539, 7.536, 11.627], [5.942, 1.275, 8.342], [8.174, 5.018, 10.923], [10.173, 9.781, 5.746], [6.177, 10.383, 9.204], [8.738, 3.546, 5.587], [5.388, 1.973, 12.519], [0.667, 8.96, 8.311], [1.829, 1.308, 14.859], [4.366, 7.487, 12.964], [6.063, 1.902, 19.827], [2.385, 4.849, 20.214], [2.067, 4.48, 22.307], [9.064, 4.474, 22.313], [0.315, 0.339, 22.016], [0.32, 7.064, 23.409], [7.598, 6.327, 19.942], [7.998, 5.985, 17.81], [7.318, 5.589, 22.029], [8.634, 7.766, 16.518], [7.318, 0.34, 22.022], [5.57, 5.92, 23.84], [0.3, 3.06, 21.825], [3.816, 1.811, 23.408], [0.283, 3.179, 18.826], [2.065, 0.671, 23.826], [4.718, 9.559, 16.087], [5.564, 3.108, 23.793], [6.371, 7.593, 16.616], [2.075, 8.364, 23.772], [3.834, 8.313, 21.82], [0.311, 1.812, 23.408], [1.509, 5.003, 17.036], [3.825, 7.066, 23.408], [1.661, 7.149, 19.315], [9.071, 8.361, 23.786], [8.734, 4.634, 20.05], [2.071, 5.924, 23.832], [2.059, 3.11, 23.775], [5.57, 9.725, 22.304], [0.237, 8.462, 19.59], [9.067, 0.666, 23.833], [3.82, 0.34, 22.014], [5.575, 8.362, 23.783], [7.454, 0.348, 19.613], [5.275, 9.019, 17.938], [5.57, 4.475, 22.316], [4.028, 5.31, 18.149], [4.021, 1.142, 19.89], [1.491, 10.055, 20.067], [3.338, 0.686, 16.242], [5.562, 0.665, 23.831], [2.166, 1.971, 19.954], [3.95, 0.208, 18.196], [7.314, 1.812, 23.415], [1.89, 9.482, 15.811], [9.066, 9.725, 22.306], [4.759, 1.746, 15.565], [9.073, 5.918, 23.837], [3.824, 3.061, 21.827], [10.237, 8.365, 17.628], [3.822, 5.588, 22.024], [5.864, 5.787, 17.339], [10.084, 2.894, 13.88], [5.8, 7.066, 19.191], [7.962, 8.422, 14.618], [9.058, 3.109, 23.791], [7.312, 3.058, 21.83], [2.068, 9.73, 22.3], [2.342, 2.346, 17.058], [0.317, 5.586, 22.023], [3.568, 6.506, 19.695], [9.044, 7.504, 20.011], [0.284, 1.46, 20.067], [9.312, 10.207, 20.211], [5.521, 9.97, 20.152], [5.74, 4.638, 20.224], [2.281, 3.789, 18.472], [3.63, 7.908, 18.165], [0.314, 8.311, 21.823], [7.323, 7.066, 23.415], [8.945, 3.718, 18.22], [7.324, 8.31, 21.825], [3.418, 4.322, 14.649], [7.254, 9.733, 18.051], [4.045, 5.406, 15.173], [5.59, 3.074, 14.297], [9.416, 3.35, 16.139], [8.694, 1.885, 19.021], [8.929, 3.718, 11.563], [7.838, 2.336, 14.552], [8.241, 0.073, 13.742], [6.659, 3.811, 17.957], [9.906, 10.466, 15.154], [1.866, 7.3, 16.833], [5.517, 0.07, 10.656], [3.578, 6.616, 15.549], [9.037, 2.864, 14.896], [5.539, 8.275, 14.528], [5.469, 5.176, 15.434], [1.054, 9.972, 13.232], [1.436, 3.503, 15.369], [9.429, 6.932, 13.277]]}, "structure_after_r2SCAN": {"cell_angstrom": [10.5, 10.5, 29.0], "elements": "O O O O O O Si Si Si O O O Si O Si Si Si Si O O O O O Si O O O Si O O Si O O O Si O O O Si O O Si O O O O O Si Si O Si O O O O O Si O O Si O Si O Si Si Si O O Si O O O O Hf Hf O Hf Hf O O Hf O O O Hf O O O O O O O Hf O Hf O O O O O Hf Hf O O O Hf Hf Hf O Hf O Hf O O O Hf O Hf O O O O O Hf O O O O O Hf O O Hf O Hf O O O Hf O O Hf Hf O O O B Y O O O O Y O O Y O O B Y O O Y Y", "tags": "11001100000011010001100001110101101101101100000100001011100001010101011112222112122221212122212121222122211211112112121221211112221211111111221211111111111111111111", "positions_angstrom": [[0.296, 5.332, 12.686], [3.701, 10.488, 12.575], [2.245, 6.961, 5.947], [9.739, 0.756, 5.16], [9.961, 1.282, 10.01], [7.824, 10.17, 9.382], [4.377, 3.445, 6.728], [8.325, 4.834, 6.509], [2.793, 5.748, 6.875], [3.972, 4.904, 6.096], [1.731, 2.239, 8.798], [9.006, 8.667, 5.488], [5.17, 0.605, 12.085], [4.437, 3.24, 18.391], [6.05, 4.673, 8.736], [9.256, 10.297, 10.195], [5.438, 9.182, 6.565], [8.047, 7.608, 6.285], [8.058, 1.578, 6.931], [1.906, 0.566, 10.784], [4.231, 8.182, 10.174], [2.16, 9.079, 7.698], [0.265, 2.458, 6.737], [9.608, 6.411, 8.52], [4.755, 3.789, 8.289], [7.05, 4.298, 9.973], [10.045, 7.097, 15.022], [1.026, 10.688, 14.644], [3.973, 8.956, 5.889], [7.85, 5.975, 12.185], [6.451, 1.424, 6.809], [8.991, 9.892, 11.736], [3.351, 6.088, 10.847], [10.213, 9.863, 7.367], [10.413, 3.855, 12.188], [0.997, 3.015, 11.303], [1.187, 9.284, 5.29], [5.609, 6.136, 9.232], [2.224, 10.069, 12.018], [9.506, 5.06, 7.621], [9.234, 6.037, 10.047], [5.953, 3.668, 18.739], [5.422, 9.258, 8.208], [1.712, 4.614, 7.347], [3.032, 2.526, 6.615], [6.487, 8.022, 6.158], [5.645, 2.652, 6.097], [4.147, 6.7, 9.526], [9.346, 2.083, 6.071], [3.34, 6.514, 8.188], [2.411, 8.58, 6.162], [6.914, 4.845, 7.356], [6.235, 10.4, 13.109], [8.411, 7.38, 7.894], [2.216, 8.449, 11.767], [10.519, 9.318, 9.757], [1.01, 1.796, 10.202], [0.404, 7.352, 8.291], [8.251, 6.157, 5.572], [1.647, 2.975, 7.369], [6.047, 0.08, 6.005], [3.579, 7.57, 11.567], [5.942, 1.275, 8.342], [8.174, 5.059, 10.891], [10.173, 9.781, 5.746], [6.188, 10.379, 9.173], [8.738, 3.546, 5.587], [5.262, 2.192, 12.177], [0.667, 8.96, 8.311], [1.909, 1.566, 14.531], [4.592, 7.521, 12.762], [6.31, 2.196, 19.343], [2.604, 5.174, 19.764], [2.319, 4.801, 21.821], [9.316, 4.795, 21.827], [0.567, 0.66, 21.529], [0.572, 7.385, 22.922], [7.834, 6.652, 19.483], [8.205, 6.32, 17.387], [7.57, 5.91, 21.542], [8.822, 8.091, 16.148], [7.57, 0.661, 21.536], [5.822, 6.241, 23.353], [0.552, 3.381, 21.338], [4.068, 2.132, 22.922], [0.522, 3.484, 18.379], [2.317, 0.992, 23.339], [4.9, 9.878, 15.701], [5.816, 3.429, 23.306], [6.538, 7.895, 16.259], [2.327, 8.685, 23.285], [4.086, 8.634, 21.334], [0.564, 2.133, 22.921], [1.683, 5.301, 16.585], [4.077, 7.387, 22.922], [1.889, 7.461, 18.853], [9.323, 8.682, 23.299], [8.984, 4.961, 19.618], [2.323, 6.245, 23.345], [2.311, 3.431, 23.288], [5.823, 10.046, 21.818], [0.477, 8.775, 19.139], [9.319, 0.987, 23.347], [4.072, 0.661, 21.527], [5.827, 8.683, 23.297], [7.716, 0.649, 19.122], [5.471, 9.343, 17.547], [5.822, 4.796, 21.83], [4.221, 5.626, 17.709], [4.256, 1.47, 19.431], [1.761, 10.362, 19.609], [3.536, 0.998, 15.818], [5.814, 0.986, 23.345], [2.409, 2.303, 19.513], [4.143, 0.534, 17.763], [7.566, 2.133, 22.929], [2.034, 9.795, 15.583], [9.318, 10.046, 21.82], [4.932, 2.103, 15.156], [9.325, 6.239, 23.351], [4.077, 3.382, 21.341], [10.451, 8.656, 17.219], [4.074, 5.909, 21.537], [6.051, 6.076, 16.911], [10.212, 3.026, 13.635], [6.0, 7.368, 18.806], [8.096, 8.676, 14.285], [9.31, 3.43, 23.305], [7.564, 3.38, 21.344], [2.321, 10.05, 21.814], [2.565, 2.684, 16.624], [0.569, 5.907, 21.536], [3.805, 6.827, 19.257], [9.306, 7.792, 19.586], [0.546, 1.775, 19.581], [9.557, 10.498, 19.737], [5.771, 10.284, 19.669], [5.992, 4.93, 19.75], [2.514, 4.118, 18.013], [3.864, 8.216, 17.747], [0.566, 8.632, 21.336], [7.575, 7.386, 22.928], [9.179, 4.03, 17.805], [7.576, 8.631, 21.339], [3.583, 4.67, 14.214], [7.513, 10.008, 17.58], [4.224, 5.735, 14.763], [5.716, 3.413, 13.831], [9.504, 3.675, 15.785], [8.934, 2.196, 18.588], [9.015, 3.763, 11.398], [7.93, 2.617, 14.222], [8.368, 0.31, 13.567], [6.891, 4.121, 17.493], [9.983, 10.764, 15.069], [2.03, 7.589, 16.434], [5.482, 0.052, 10.593], [3.772, 6.922, 15.214], [9.134, 3.118, 14.583], [5.713, 8.524, 14.223], [5.648, 5.492, 15.016], [1.02, 10.132, 13.104], [1.632, 3.818, 14.931], [9.523, 7.197, 12.912]]}, "run_times": ["melt and quench of 2 cells with the learned potential PET-MAD, 64 runs (164 atoms): 1,966 to 5,581 s each on 4 vCPUs (AMD EPYC, Intel Xeon).", "r²SCAN relaxation, 127 runs (164 atoms): 121 to 955 s each on 16 vCPUs (AMD EPYC, Intel Xeon).", "HSE06 single point, 4 runs (164 atoms): 541 to 671 s each on 16 vCPUs (AMD EPYC)."]}